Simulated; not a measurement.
{"formula": "Ti6Pb2O", "space_group": "P-3m1", "property": "surface energy and work function", "of": {"face": "(1 0 -1 1)", "terminations": ["half a plane of Pb, with Ti at 0.16 Å beneath it as cut", "half a plane of Pb, with 2 Ti at 1.17 Å beneath it as cut"]}, "method": {"name": "r²SCAN on a slab", "program": "dft", "known_error": "In our r²SCAN tests on four faces of Fe and Ni, work functions were 0.25 to 1.0 eV too low, and Fe's mean surface energy matched measurement; other magnets' are untested."}, "notes": ["Those differ slightly, which adds to the error of any difference between the runs, and can by itself fail a check.", "The slab was started in the crystal's magnetic order, and no other was tried at the face.", "The surface stress is rough: in our test on one face of a metal, it went from 0.8 to 1.9 N/m with the mesh and the thickness.", "The moments are sizes, for each element's outermost atoms, however deep those lie. Each is within a sphere whose radius is about 0.4 of its atom's shortest bond, so a change in that bond at the face changes the value by that alone.", "The cut leaves half of one plane on each side, and a face that ends in a whole plane can have very different values.", "The cut breaks 25.8 Ti–Pb (2.98 to 3.02 Å), 23.5 Ti–Ti (2.79 to 3.09 Å) and 4.7 Ti–O (2.10 Å) bonds per nm², for the two new faces together.", "The slab's two sides differ, so its energy and stress are their means, and any pair of numbers is in the order of the terminations.", "The slab is bare and stoichiometric. A learned potential (PET-OMat) chose its cut and starting positions, from which r²SCAN relaxed it, with its middle held. A reconstruction may have been missed, and no other thickness was tried.", "The values leave out spin–orbit coupling."], "caution": "The crystal's structure or ground state is in some doubt; see the notes after the results.", "structure": {"cell": {"a": 5.992, "c": 4.808}, "sites": [["Ti", "6i", 0.1612, 0.8388, 0.2655], ["Pb", "2d", "1/3", "2/3", 0.7626], ["O", "1a", 0, 0, 0]], "relaxed_in": "r²SCAN", "starting_structure": "a calculated one from the Open Quantum Materials Database", "slab": {"atoms": 54, "thickness_A": 10.5, "surface_cell": {"a": 7.7, "b": 11.46, "gamma": 105.3}}}, "values": {"mean_surface_energy_J_per_m2": 1.63, "work_function_eV": [3.52, 4.11], "mean_tensile_surface_stress_averaged_over_directions_N_per_m": 1.5, "outer_atoms_move_out_from_slab_middle_A": [{"Pb": -0.01}, {"Pb": 0.0}], "moment_within_spheres_of_topmost_atoms_μB": [{"Ti": 0.54}, {"Ti": {"least": 0.42, "greatest": 1.38}}], "their_moment_within_spheres_in_the_crystal_μB": [{"Ti": 0.38}, {"Ti": 0.25}]}, "ground_state": {"method": "r²SCAN", "program": "dft", "energy_above_hull_meV_per_atom": 0, "magnetic_order": "antiferromagnetic", "kind_of_order_is_decided_in_this_method": false}, "notes_on_the_results": {"notes": ["Another cut of this face gives 1.58 J/m², as the mean of its two sides.", "The remaining notes are on the crystal's structure and ground state.", "The magnetic order is undecided, since the lowest states are too close to rank with confidence. DFT often gives a metal weak moments that the real one lacks, so this one's may not be real.", "In its magnetic order, a distortion strains the crystal by up to 0.4% and shifts atoms by up to 0.03 Å, which is averaged out in the structure that is given."]}, "run_times": {"this_property": ["The learned potential PET-OMat, first guess at the structure, which DFT may not use (9 atoms): 8 s on 4 vCPUs (AMD EPYC).", "The learned potential PET-OMat, screening and relaxations of candidate slabs, 3 runs (at most 96 atoms): from 39 s (1 face) to 2.0 min (12 faces) on 16 vCPUs, summing to 3.5 min.", "r²SCAN relaxation in a fixed cell, 3 runs (spin-polarised, cell with vacuum): from 2.7 min (27 atoms, 36 k-points, 7 steps) to 10 min (54 atoms, 20 k-points, 6 steps) on 16 vCPUs (AMD EPYC), summing to 16 min.", "r²SCAN single point, 5 runs (spin-polarised): from 82 s (9 atoms, 1,539 k-points) to 14 min (54 atoms, 40 k-points, cell with vacuum) on 16 vCPUs (AMD EPYC), summing to 25 min.", "r²SCAN single point, 3 runs (spin-polarised): from 94 s (9 atoms, 1,400 k-points) to 4.6 min (27 atoms, 100 k-points, cell with vacuum) on 16 vCPUs, summing to 9.1 min.", "r²SCAN single point (54 atoms, 60 k-points, spin-polarised, cell with vacuum): 11 min on 32 vCPUs (AMD EPYC).", "r²SCAN single point (18 atoms, 840 k-points, spin-polarised): 16 s on one H100 GPU.", "r²SCAN relaxation in a fixed cell (27 atoms, 49 k-points, spin-polarised, cell with vacuum, 6 steps): 10 s on one H100 GPU.", "r²SCAN relaxation in a fixed cell (54 atoms, 28 k-points, spin-polarised, cell with vacuum, 5 steps): 2.8 h on 16 vCPUs (AMD EPYC).", "Together these used 66 vCPU-hours and 25 s of an H100.", "These runs were for 5 cuts of its faces together."]}}